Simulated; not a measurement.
{"formula": "Ba2Cu2VF12", "space_group": "P-1", "property": "relaxed structure and formation energy", "method": {"name": "r²SCAN+U (U = 3 eV on Cu and 1 eV on V)", "program": "dft", "known_error": "On oxides, oxysalts and halides of mono- and divalent Cu in our tests, each left out of the fit of its elements' energies, it missed measured formation enthalpies by 0.02 eV per atom on average. Its competing phases and elements may have used one too. Put on one zero, their energies agreed within 0.13 meV per atom in nine of ten, but about one magnetic run in fifty ended in another state."}, "notes": ["The hull is built from a list of measured and predicted phases of these elements, in the same method. Most of those were relaxed by a learned potential and then loosely by DFT, which in a few left the potential's cell as it was.", "The energies of the metals with a U, and of O₂, F₂ and Cl₂, each have a shift that is fitted to measured formation enthalpies.", "In our tests on fluorides of Cr and Co, the method favoured the metal's higher valence by about 0.2 eV per metal atom, which bears on the energy above the hull.", "A label such as F1 counts that element's sites, in the structure's order.", "The formation energy is relative to bcc Ba, Cu's fitted energy, V's fitted energy and F₂'s fitted energy.", "Our list of phases has no other structure of this formula, so none was compared.", "The relaxed crystal is itself among the listed phases, one from the Materials Project.", "Its gap is called direct or indirect in the zone of the magnetic cell, which is twice as large as the crystal's primitive cell and folds its bands.", "In our tests on five chlorides and bromides, the gap in r²SCAN with a U was up to 1.5 eV too narrow. We have tested no fluoride, whose gap may be several eV too narrow.", "r²SCAN+U can choose the wrong magnetic order, or give one to a crystal that really has none."], "caution": "Some of these results are doubtful; see the notes after them.", "values": {"formation_energy_eV_per_atom": -3.089, "energy_above_hull_meV_per_atom": 7, "band_gap_eV": 1.56, "gap_is_direct": true, "least_direct_gap_eV": 1.56, "density_g_per_cm3": 4.94, "volume_Å3_per_atom": 13.47, "magnetic_order": "antiferromagnetic", "kind_of_order_is_decided_in_this_method": false, "net_moment_μB_per_formula_unit": 0.0, "dimensions_of_bonding": 3, "is_polar": false, "nearest_neighbours_Å": {"V–F": 1.79, "Cu–F": 1.86, "Ba–F": 2.71}, "neighbours": {"Ba": "12 F at 2.71 to 3.26 Å [BaF₁₂ anticuboctahedron; 1 more F at 3.75 Å]", "Cu": "6 F at 1.86 to 2.21 Å [CuF₆ octahedron, uneven bonds, angles 82 to 100°]", "V": "6 F (2 at 1.79, 2 at 1.86 and 2 at 1.89 Å) [VF₆ octahedron]", "F1": "1 V at 1.79 Å and 2 Ba at 2.96 and 3.11 Å", "F2": "1 V at 1.89 Å, 1 Cu at 2.05 Å (V–F–Cu 130°) and 2 Ba at 3.03 and 3.26 Å", "F3": "2 Cu at 1.97 and 2.21 Å (93° apart) and 2 Ba at 2.71 and 2.73 Å", "F4": "1 Cu at 1.88 Å and 3 Ba (2 at 2.86 and 1 at 3.03 Å)", "F5": "1 V at 1.86 Å, 1 Cu at 2.20 Å (V–F–Cu 125°) and 1 Ba at 2.74 Å", "F6": "1 Cu at 1.86 Å and 2 Ba at 2.71 and 2.74 Å"}, "shortest_distances_of_other_pairs_Å": {"Cu–Cu": 3.04, "Cu–V": 3.57, "Ba–Cu": 3.68}, "lowest_mixture_of_other_formulas": [{"formula": "BaVF6", "space_group": "R-3m", "share_of_atoms": 0.471, "formation_energy_eV_per_atom": -3.564, "structure_is_by_analogy": true}, {"formula": "Ba6Cu11F34", "space_group": "P-1", "share_of_atoms": 0.375, "formation_energy_eV_per_atom": -2.725, "structure_is_from": "the Materials Project"}, {"formula": "Ba2Cu5F14", "space_group": "C2/c", "share_of_atoms": 0.154, "formation_energy_eV_per_atom": -2.567, "structure_is_from": "the Materials Project"}], "energy_above_that_mixture_meV_per_atom": 7}, "structure": {"cell": {"a": 5.328, "b": 7.045, "c": 7.298, "alpha": 65.52, "beta": 69.27, "gamma": 72.14}, "sites": [["Ba", "2i", 0.2247, 0.2882, 0.2881], ["Cu", "2i", 0.4497, 0.7141, 0.3313], ["V", "1a", 0, 0, 0], ["F", "2i", 0.0325, 0.7409, -0.0044], ["F", "2i", 0.0878, 0.8826, 0.2585], ["F", "2i", 0.2307, 0.4557, 0.5607], ["F", "2i", 0.3254, 0.8474, 0.5323], ["F", "2i", 0.369, 1.0002, 0.8625], ["F", "2i", 0.4639, 0.4122, 0.8679]], "relaxed_in": "r²SCAN+U (U = 3 eV on Cu and 1 eV on V)", "before_relaxation": {"source": "a calculated one from the Materials Project", "space_group": "P-1", "cell": {"a": 5.416, "b": 7.088, "c": 7.414, "alpha": 66.59, "beta": 70.21, "gamma": 71.68}, "sites": [["Ba", "2i", 0.2226, 0.2919, 0.2814], ["Cu", "2i", 0.4501, 0.7162, 0.3333], ["V", "1a", 0, 0, 0], ["F", "2i", 0.0321, 0.7329, 0.004], ["F", "2i", 0.1008, 0.8944, 0.2536], ["F", "2i", 0.2333, 0.4507, 0.5595], ["F", "2i", 0.3252, 0.8489, 0.534], ["F", "2i", 0.3631, 0.9985, 0.8585], ["F", "2i", 0.4662, 0.4123, 0.8647]]}}, "notes_on_the_results": {"notes": ["DFT reaches this structure both by itself and after a learned potential has taken the relaxation's first steps. No distortion of lower symmetry was looked for, except any that an order of spins or orbitals brings, so the crystal may be unstable against one.", "The magnetic order is undecided, since the lowest states are too close to rank with confidence.", "Occupations of the d shells' natural orbitals, out of 1 for each spin, with U = 3 eV on Cu and 1 eV on V: Cu, majority 1.00 × 3, 0.99 × 2 and minority 1.00 × 3, 0.99, 0.22; V, majority 0.98, 0.31, 0.25, 0.21, 0.19 and minority 0.28, 0.25, 0.17, 0.16, 0.12.", "The electrons with a U may settle in several states, and this is the lowest that a search found in this cell."]}, "run_times": {"relaxation_and_ground_state": ["The learned potential PET-OMat, first guess at the structure, which DFT may not use (17 atoms): 9 s on 4 vCPUs (AMD EPYC).", "r²SCAN+U single point, 32 runs (spin-polarised): from 8 s (17 atoms, 45 k-points, light settings) to 63 s (34 atoms, 96 k-points) on 16 vCPUs (AMD EPYC), summing to 11 min.", "r²SCAN+U single point (17 atoms, 45 k-points, light settings): 20 s on 4 vCPUs (AMD EPYC).", "r²SCAN+U search for the lowest filling of the orbitals, 3 runs (spin-polarised, light settings): from 56 s (34 atoms, 6 k-points) to 2.1 min (17 atoms, 12 k-points) on 4 vCPUs (AMD EPYC), summing to 4.9 min.", "r²SCAN+U relaxation, 4 runs (spin-polarised): from 18 s (17 atoms, 36 k-points, 6 steps) to 1.8 min (34 atoms, 96 k-points, 7 steps) on 16 vCPUs (AMD EPYC), summing to 3.9 min.", "r²SCAN+U single point with band energies, 2 runs (34 atoms, 96 k-points, spin-polarised): 89 s (bands at 38 k-points) and 2.0 min (bands at 111 k-points) on 16 vCPUs (AMD EPYC).", "Together these used 5.2 vCPU-hours."]}}